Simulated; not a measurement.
{"material": "Ag(111) on Ta₂O₅(100) (B-type pentoxide structure)", "family": "metal films on oxides and halides", "design": {"metal": "Ag(111)", "substrate": "Ta2O5(100)"}, "interface": "Ag(111) on Ta₂O₅(100) (B-type pentoxide structure)", "metal_structure": "fcc", "model": "A clean film on a clean face, at 0 K. It is strained to a common cell with at least six of its atoms to a layer, and never to a smaller one or a multiple of that, even where the two lattices match, so it usually meets the face at many different sites. The work of adhesion is the work to part them, or twice the metal's surface energy if that is less. The contact angle follows from it by the Young–Dupré equation.", "method": "r²SCAN+rVV10 with PAW at 450 eV, in the DFT code. The learned potential PET-MAD searched for the face's reconstruction and the film's placing, and DFT relaxed the lowest that it found, with the ceramic's lower half held and the film's outer layers rigid. There is no dipole correction. Each material's crystal and surface energy, and an insulator's band edges, were calculated once beforehand, and aren't among this design's timed runs.", "check_against_measurements": {"summary": "The work of adhesion was compared with published wetting, mostly read at second hand (Harding 1970, Ogino 1973, Li 1992, Gladkikh 2015, and others). Nearly all is of liquid drops, whose works were divided by 0.78, the median ratio of the liquids' measured tensions to the calculated surface energies. On 46 pairs, changes were 0.73 J/m² off, against 0.84 for predicting none, but changes of substrate alone were no better than predicting none, and Fe, Co and Ni on silica came out about 1 J/m² too low. So the least change is supported only for a change of metal. A single contact angle, fitted to all pairs, does better, at 0.60. Pairs that reacted in the laboratory were left out, though some are allowed here, such as Ti on MgO. The angle was not scored, and the height and the barrier are unchecked. Three pairs that were found later, on Y₂O₃ and BaTiO₃, were missed by 0.4 to 0.6 J/m², and leave those figures nearly as they are. Only 16 of the listed crystals were compared, so the rest are unchecked, as are films of Sb, Bi and compounds.", "properties": {"work of adhesion": {"bar": "missed, with an error in a change of 0.73 J/m² where at most 0.45 was allowed, and 73% of signs right where 80% were needed", "least_change_taken_as_resolved": "0.8 J/m²"}}, "failed": {"a work of adhesion's change between two substrates": "an error in a change of 0.68 J/m², against a bar of 0.45 and 0.60 for predicting no change"}}, "warnings": ["A barrier below about 1 eV may be no barrier at all, since r²SCAN's Fermi level stops near its own conduction edge, which lies up to 0.8 eV below HSE06's.", "There is no Hubbard U, and no spin unless the metal is a magnet, so electrons that pass to the oxide's cations are poorly described."], "work_of_adhesion_J_per_m2": 0.63, "work_to_part_J_per_m2": 0.63, "work_to_part_before_sides_relax_J_per_m2": 0.66, "work_to_part_by_PET_MAD_J_per_m2": 0.39, "contact_angle_degrees": 119, "metal_surface_energy_J_per_m2": 1.24, "ceramic_surface_energy_mean_of_both_faces_J_per_m2": 1.26, "first_layer_above_highest_ceramic_atom_angstrom": 2.41, "first_layer_to_nearest_ceramic_atom": {"Ag–O": {"least_angstrom": 2.44, "mean_angstrom": 2.88}, "Ag–Ta": {"least_angstrom": 3.29, "mean_angstrom": 3.52}}, "in_the_top_angstrom_of_a_cell_of_the_bare_face": "4 O and 2 Ta", "area_angstrom2": 106.8, "film_principal_strains": [0.0383, -0.0461], "angle_as_laid_between_film_shortest_in_plane_bond_and_face_shortest_repeat_degrees": 7.2, "k_mesh": [4, 2, 1], "electron_barrier_with_HSE06_edges_eV": 0.47, "ceramic_HSE06_gap_on_its_mesh_eV": 4.79, "barrier_range_over_the_middle_atoms_eV": 0.06, "barrier_definition": "The bulk's HSE06 conduction edge, lined up on the electrostatic potential at the slab's middle atoms, less the slab's r²SCAN+rVV10 Fermi level. The range is the span of those atoms' line-ups. That span is between single sites of a thin, relaxed slab, and isn't the mean's error. In 173 test designs the innermost atoms alone moved the mean by at most about 0.25 eV.", "bulk_HSE06_and_r2SCAN_edges_seconds_on_16_CPUs": 100, "crystals": ["Ta₂O₅ is indexed in C2/c, with a = 12.782 Å, b = 4.846 Å, c = 5.512 Å, β = 104.2°, as DFT relaxed it. It started from the Crystallography Open Database's entry 1528678, of Nb2O5, which PET-MAD relaxed first."], "structure_relaxed_by_PET_MAD": {"cell_angstrom": [[4.846, 5.512, 0.0], [-9.691, 11.024, 0.0], [0.0, 0.0, 31.977]], "elements": ["O", "O", "O", "O", "O", "O", "O", "O", "Ta", "Ta", "Ta", "Ta", "Ta", "Ta", "Ta", "Ta", "O", "O", "O", "O", "O", "O", "O", "O", "O", "O", "O", "O", "O", "O", "O", "O", "O", "O", "O", "O", "O", "O", "O", "O", "Ta", "Ta", "Ta", "Ta", "Ta", "Ta", "Ta", "Ta", "O", "O", "O", "O", "O", "O", "O", "O", "O", "O", "O", "O", "O", "O", "O", "O", "Ta", "Ta", "Ta", "Ta", "Ta", "Ta", "Ta", "Ta", "O", "O", "O", "O", "O", "O", "O", "O", "O", "O", "O", "O", "O", "O", "O", "O", "O", "O", "O", "O", "O", "O", "O", "O", "Ta", "Ta", "Ta", "Ta", "Ta", "Ta", "Ta", "Ta", "O", "O", "O", "O", "O", "O", "O", "O", "Ag", "Ag", "Ag", "Ag", "Ag", "Ag", "Ag", "Ag", "Ag", "Ag", "Ag", "Ag", "Ag", "Ag", "Ag", "Ag", "Ag", "Ag", "Ag", "Ag", "Ag", "Ag", "Ag", "Ag", "Ag", "Ag", "Ag", "Ag", "Ag", "Ag", "Ag", "Ag", "Ag", "Ag", "Ag", "Ag", "Ag", "Ag", "Ag", "Ag", "Ag", "Ag", "Ag", "Ag", "Ag", "Ag", "Ag", "Ag", "Ag", "Ag", "Ag", "Ag", "Ag", "Ag", "Ag", "Ag", "Ag", "Ag", "Ag", "Ag"], "positions_angstrom": [[-4.699, 5.942, 5.5], [-4.699, 11.454, 5.5], [0.146, 0.429, 5.5], [0.146, 5.942, 5.5], [-0.143, 8.697, 5.5], [-4.989, 8.697, 5.5], [-4.989, 14.21, 5.5], [-0.143, 3.185, 5.5], [-3.766, 9.945, 6.303], [-8.612, 9.945, 6.303], [1.08, 4.433, 6.303], [-3.766, 4.433, 6.303], [-1.078, 7.189, 6.302], [-5.924, 7.189, 6.302], [-5.924, 12.701, 6.302], [-1.078, 1.677, 6.302], [-2.555, 8.439, 6.341], [-7.401, 8.439, 6.341], [2.29, 2.927, 6.341], [-2.555, 2.927, 6.341], [-2.287, 11.194, 6.339], [-7.133, 11.194, 6.339], [2.558, 5.682, 6.339], [-2.287, 5.682, 6.339], [-4.359, 10.042, 8.094], [-4.359, 15.554, 8.094], [0.487, 4.53, 8.094], [0.487, 10.042, 8.094], [-0.487, 7.285, 8.094], [-5.333, 7.285, 8.094], [-5.333, 12.797, 8.094], [-0.487, 1.773, 8.094], [-2.145, 9.157, 9.439], [-6.991, 9.157, 9.439], [2.701, 3.645, 9.439], [-2.145, 3.645, 9.439], [-2.701, 6.401, 9.439], [-2.701, 11.913, 9.439], [-7.547, 11.913, 9.439], [2.145, 6.401, 9.439], [-1.196, 7.629, 9.828], [-6.042, 7.629, 9.828], [-6.042, 13.141, 9.828], [-1.196, 2.117, 9.828], [-3.649, 10.385, 9.827], [-8.495, 10.385, 9.827], [1.196, 4.873, 9.827], [-3.649, 4.873, 9.827], [-0.35, 5.832, 10.637], [-0.35, 11.344, 10.637], [-5.196, 11.344, 10.637], [4.496, 5.832, 10.637], [-4.496, 8.588, 10.637], [-4.496, 14.1, 10.637], [0.35, 3.076, 10.637], [0.35, 8.588, 10.637], [-2.075, 7.513, 11.777], [-2.076, 13.024, 11.774], [-6.922, 13.023, 11.775], [2.77, 7.512, 11.773], [-2.77, 10.269, 11.775], [-7.616, 10.269, 11.774], [2.076, 4.757, 11.772], [-2.77, 4.759, 11.775], [-1.213, 5.701, 12.535], [-1.211, 11.21, 12.529], [-6.06, 11.211, 12.534], [3.634, 5.698, 12.53], [-3.634, 8.457, 12.534], [-3.635, 13.966, 12.529], [1.212, 2.944, 12.531], [1.213, 8.455, 12.528], [-0.281, 9.691, 12.971], [-5.128, 9.691, 12.969], [-5.126, 15.204, 12.97], [-0.281, 4.182, 12.97], [-4.564, 6.936, 12.969], [-4.567, 12.448, 12.968], [0.281, 1.425, 12.97], [0.281, 6.937, 12.969], [-2.931, 8.826, 14.318], [-7.772, 8.821, 14.308], [1.932, 3.322, 14.303], [-2.909, 3.311, 14.3], [-1.919, 6.069, 14.316], [-1.928, 11.59, 14.301], [-6.769, 11.569, 14.313], [2.916, 6.066, 14.303], [-4.672, 10.473, 16.07], [-4.683, 15.978, 16.058], [0.138, 4.937, 16.075], [0.156, 10.461, 15.995], [-0.142, 7.699, 16.053], [-4.997, 7.708, 16.072], [-5.019, 13.22, 16.039], [-0.146, 2.198, 16.002], [-3.509, 8.936, 16.083], [-3.527, 14.428, 16.065], [1.34, 3.417, 16.064], [1.331, 8.928, 16.056], [-1.328, 6.168, 16.078], [-1.32, 11.686, 16.057], [-6.182, 11.674, 16.076], [3.529, 6.182, 16.057], [-2.566, 7.418, 16.938], [-2.605, 12.893, 16.912], [-7.441, 12.913, 16.91], [2.296, 7.432, 16.917], [-2.226, 10.152, 16.922], [-7.097, 10.136, 16.913], [2.579, 4.672, 16.912], [-2.3, 4.674, 16.937], [-7.148, 16.451, 19.349], [-3.287, 19.4, 19.428], [-4.251, 16.859, 19.342], [-9.095, 18.687, 19.364], [-5.189, 21.616, 19.39], [-6.165, 19.04, 19.317], [-10.992, 20.94, 19.292], [-7.143, 23.874, 19.354], [-8.11, 21.278, 19.339], [-12.952, 23.158, 19.298], [-9.095, 26.1, 19.444], [-10.014, 23.517, 19.402], [-14.878, 25.325, 19.381], [-10.987, 28.289, 19.468], [-11.961, 25.734, 19.335], [-5.762, 17.45, 21.716], [-6.718, 14.877, 21.76], [-2.852, 17.821, 21.785], [-7.682, 19.668, 21.72], [-8.646, 17.087, 21.739], [-4.798, 20.024, 21.751], [-9.613, 21.865, 21.714], [-10.596, 19.306, 21.71], [-6.721, 22.249, 21.731], [-11.563, 24.089, 21.724], [-12.499, 21.518, 21.723], [-8.632, 24.448, 21.764], [-13.494, 26.279, 21.728], [-14.436, 23.701, 21.754], [-10.599, 26.646, 21.791], [-4.363, 18.413, 24.124], [-5.332, 15.84, 24.124], [-6.301, 13.268, 24.124], [-6.301, 20.618, 24.124], [-7.27, 18.045, 24.124], [-8.24, 15.473, 24.124], [-8.24, 22.823, 24.124], [-9.209, 20.25, 24.124], [-10.178, 17.678, 24.124], [-10.178, 25.028, 24.124], [-11.147, 22.455, 24.124], [-12.116, 19.883, 24.124], [-12.116, 27.232, 24.124], [-13.085, 24.66, 24.124], [-14.054, 22.088, 24.124], [-6.947, 16.453, 26.477], [-3.071, 19.393, 26.477], [-4.04, 16.82, 26.477], [-8.886, 18.658, 26.477], [-5.009, 21.598, 26.477], [-5.978, 19.025, 26.477], [-10.824, 20.863, 26.477], [-6.947, 23.803, 26.477], [-7.916, 21.23, 26.477], [-12.762, 23.068, 26.477], [-8.886, 26.008, 26.477], [-9.855, 23.435, 26.477], [-14.7, 25.273, 26.477], [-10.824, 28.212, 26.477], [-11.793, 25.64, 26.477]]}, "structure_relaxed_by_DFT": {"cell_angstrom": [[4.846, 5.512, 0.0], [-9.691, 11.024, 0.0], [0.0, 0.0, 31.977]], "elements": ["O", "O", "O", "O", "O", "O", "O", "O", "Ta", "Ta", "Ta", "Ta", "Ta", "Ta", "Ta", "Ta", "O", "O", "O", "O", "O", "O", "O", "O", "O", "O", "O", "O", "O", "O", "O", "O", "O", "O", "O", "O", "O", "O", "O", "O", "Ta", "Ta", "Ta", "Ta", "Ta", "Ta", "Ta", "Ta", "O", "O", "O", "O", "O", "O", "O", "O", "O", "O", "O", "O", "O", "O", "O", "O", "Ta", "Ta", "Ta", "Ta", "Ta", "Ta", "Ta", "Ta", "O", "O", "O", "O", "O", "O", "O", "O", "O", "O", "O", "O", "O", "O", "O", "O", "O", "O", "O", "O", "O", "O", "O", "O", "Ta", "Ta", "Ta", "Ta", "Ta", "Ta", "Ta", "Ta", "O", "O", "O", "O", "O", "O", "O", "O", "Ag", "Ag", "Ag", "Ag", "Ag", "Ag", "Ag", "Ag", "Ag", "Ag", "Ag", "Ag", "Ag", "Ag", "Ag", "Ag", "Ag", "Ag", "Ag", "Ag", "Ag", "Ag", "Ag", "Ag", "Ag", "Ag", "Ag", "Ag", "Ag", "Ag", "Ag", "Ag", "Ag", "Ag", "Ag", "Ag", "Ag", "Ag", "Ag", "Ag", "Ag", "Ag", "Ag", "Ag", "Ag", "Ag", "Ag", "Ag", "Ag", "Ag", "Ag", "Ag", "Ag", "Ag", "Ag", "Ag", "Ag", "Ag", "Ag", "Ag"], "positions_angstrom": [[-4.699, 5.942, 5.5], [-4.699, 11.454, 5.5], [0.146, 0.429, 5.5], [0.146, 5.942, 5.5], [-0.143, 8.697, 5.5], [-4.989, 8.697, 5.5], [-4.989, 14.21, 5.5], [-0.143, 3.185, 5.5], [-3.766, 9.945, 6.303], [-8.612, 9.945, 6.303], [1.08, 4.433, 6.303], [-3.766, 4.433, 6.303], [-1.078, 7.189, 6.302], [-5.924, 7.189, 6.302], [-5.924, 12.701, 6.302], [-1.078, 1.677, 6.302], [-2.555, 8.439, 6.341], [-7.401, 8.439, 6.341], [2.29, 2.927, 6.341], [-2.555, 2.927, 6.341], [-2.287, 11.194, 6.339], [-7.133, 11.194, 6.339], [2.558, 5.682, 6.339], [-2.287, 5.682, 6.339], [-4.359, 10.042, 8.094], [-4.359, 15.554, 8.094], [0.487, 4.53, 8.094], [0.487, 10.042, 8.094], [-0.487, 7.285, 8.094], [-5.333, 7.285, 8.094], [-5.333, 12.797, 8.094], [-0.487, 1.773, 8.094], [-2.145, 9.157, 9.439], [-6.991, 9.157, 9.439], [2.701, 3.645, 9.439], [-2.145, 3.645, 9.439], [-2.701, 6.401, 9.439], [-2.701, 11.913, 9.439], [-7.547, 11.913, 9.439], [2.145, 6.401, 9.439], [-1.196, 7.629, 9.828], [-6.042, 7.629, 9.828], [-6.042, 13.141, 9.828], [-1.196, 2.117, 9.828], [-3.649, 10.385, 9.827], [-8.495, 10.385, 9.827], [1.196, 4.873, 9.827], [-3.649, 4.873, 9.827], [-0.35, 5.832, 10.637], [-0.35, 11.344, 10.637], [-5.196, 11.344, 10.637], [4.496, 5.832, 10.637], [-4.496, 8.588, 10.637], [-4.496, 14.1, 10.637], [0.35, 3.076, 10.637], [0.35, 8.588, 10.637], [-2.076, 7.527, 11.753], [-2.076, 13.038, 11.75], [-6.922, 13.037, 11.75], [2.77, 7.526, 11.748], [-2.771, 10.281, 11.752], [-7.618, 10.282, 11.75], [2.074, 4.77, 11.748], [-2.771, 4.77, 11.751], [-1.225, 5.73, 12.557], [-1.224, 11.241, 12.556], [-6.073, 11.242, 12.56], [3.622, 5.728, 12.554], [-3.623, 8.487, 12.56], [-3.624, 13.995, 12.555], [1.223, 2.973, 12.556], [1.224, 8.485, 12.555], [-0.278, 9.71, 12.951], [-5.126, 9.711, 12.95], [-5.124, 15.224, 12.95], [-0.276, 4.201, 12.951], [-4.57, 6.956, 12.951], [-4.573, 12.467, 12.951], [0.276, 1.444, 12.951], [0.277, 6.956, 12.952], [-2.933, 8.817, 14.313], [-7.77, 8.814, 14.302], [1.938, 3.312, 14.297], [-2.91, 3.305, 14.298], [-1.925, 6.062, 14.306], [-1.933, 11.579, 14.298], [-6.779, 11.567, 14.306], [2.91, 6.064, 14.296], [-4.664, 10.482, 16.01], [-4.668, 15.99, 15.999], [0.161, 4.95, 16.017], [0.17, 10.47, 15.954], [-0.169, 7.71, 16.01], [-5.031, 7.715, 16.031], [-5.047, 13.232, 15.987], [-0.173, 2.211, 15.953], [-3.536, 8.927, 16.096], [-3.54, 14.432, 16.078], [1.327, 3.415, 16.075], [1.32, 8.932, 16.074], [-1.32, 6.171, 16.086], [-1.328, 11.676, 16.079], [-6.177, 11.678, 16.09], [3.529, 6.183, 16.07], [-2.607, 7.383, 16.884], [-2.645, 12.864, 16.864], [-7.475, 12.888, 16.878], [2.255, 7.4, 16.878], [-2.216, 10.119, 16.882], [-7.078, 10.11, 16.869], [2.605, 4.641, 16.866], [-2.262, 4.641, 16.892], [-7.144, 16.456, 19.3], [-3.294, 19.406, 19.342], [-4.262, 16.853, 19.278], [-9.1, 18.689, 19.28], [-5.19, 21.619, 19.3], [-6.154, 19.037, 19.269], [-10.984, 20.939, 19.246], [-7.135, 23.864, 19.301], [-8.124, 21.269, 19.277], [-12.96, 23.152, 19.252], [-9.089, 26.087, 19.342], [-10.023, 23.511, 19.305], [-14.868, 25.315, 19.291], [-10.98, 28.282, 19.375], [-11.967, 25.731, 19.297], [-5.764, 17.451, 21.638], [-6.718, 14.871, 21.658], [-2.846, 17.82, 21.674], [-7.684, 19.664, 21.629], [-8.649, 17.09, 21.648], [-4.795, 20.029, 21.657], [-9.619, 21.871, 21.634], [-10.6, 19.303, 21.632], [-6.723, 22.24, 21.637], [-11.562, 24.079, 21.636], [-12.51, 21.512, 21.633], [-8.638, 24.448, 21.659], [-13.494, 26.281, 21.642], [-14.448, 23.705, 21.664], [-10.599, 26.644, 21.686], [-4.359, 18.414, 24.001], [-5.328, 15.842, 24.001], [-6.297, 13.27, 24.001], [-6.297, 20.619, 24.001], [-7.266, 18.047, 24.001], [-8.236, 15.475, 24.001], [-8.236, 22.824, 24.001], [-9.205, 20.252, 24.001], [-10.174, 17.68, 24.001], [-10.174, 25.029, 24.001], [-11.143, 22.457, 24.001], [-12.112, 19.884, 24.001], [-12.112, 27.234, 24.001], [-13.081, 24.662, 24.001], [-14.051, 22.089, 24.001], [-6.943, 16.454, 26.354], [-3.067, 19.394, 26.354], [-4.036, 16.822, 26.354], [-8.882, 18.659, 26.354], [-5.005, 21.599, 26.354], [-5.974, 19.027, 26.354], [-10.82, 20.864, 26.354], [-6.943, 23.804, 26.354], [-7.913, 21.232, 26.354], [-12.758, 23.069, 26.354], [-8.882, 26.009, 26.354], [-9.851, 23.437, 26.354], [-14.697, 25.274, 26.354], [-10.82, 28.214, 26.354], [-11.789, 25.642, 26.354]]}, "run_times": ["search of a film's placings with PET-MAD (172 atoms): 131 s on 16 vCPUs (AMD EPYC).", "r²SCAN+rVV10 relaxation of a slab, 5 runs (60 to 172 atoms): 57 to 1,546 s each on 16 vCPUs (AMD EPYC, Intel Xeon).", "r²SCAN+rVV10 levels of a slab (172 atoms): 210 s on 16 vCPUs (AMD EPYC)."]}